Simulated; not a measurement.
{"material": "Fm-3m Cu(100) on Cmcm YGe₃(010)", "family": "joints between two conductors", "design": {"substrate": "YGe3", "film": "Cu", "fit": 1}, "method": "One abrupt interface between two stoichiometric slabs in vacuum, at 0 K, with the film strained to the substrate. Indices are on the axes of each space group's standard setting. Each crystal was relaxed beforehand in r²SCAN+rVV10 in VASP. The learned potential PET-MAD ranked its faces and endings, and with D3 chose the arrangement, and but for magnetic metals and some other magnets set the film's thinning and inner displacements and each slab's far face, which DFT holds as they are. r²SCAN+rVV10 in our DFT code (PAW, 480 eV, dipole correction) relaxed up to 6 Å on each side of the interface, and the same atoms of each slab alone, for up to three pairs of endings. The values are those of the pair with the highest work of separation less the cost of its two cuts, which is the potential's less what the bare slabs gain in DFT.", "check_against_measurements": {"summary": "The works were compared with published values for 30 pairs. The 6 pairs of solid elements, whose values rest on estimated surface energies, were 0.27 J/m² off (root mean square), but the 24 of a metal on a carbide, nitride or boride, mostly measured as liquid drops and then raised by 28% (the median by which the solid metals' calculated surface energies exceed their liquids' measured surface tensions), were 1.3 J/m² too high on average, and their differences hardly beat predicting none (1.15 against 1.26 J/m²). The work functions of 41 faces, nearly all of elements, were 0.31 eV off, and 0.11 eV too low on average. Works between other compounds, and the distance, are unchecked. About a fifth of the library was added after this comparison: most of its magnets, ordered alloys and semimetals, every crystal of over 24 atoms, and those with Pr, Nd or a noble gas.", "properties": {"work of separation": {"bar": "missed, with an error in a change of 1.18 J/m², against a bar of 0.45 and 1.44 for predicting no change", "least_change_taken_as_resolved": "1.45 J/m²"}, "contact potential": {"bar": "missed, with an error in a change of 0.41 eV, against a bar of 0.30 and 0.82 for predicting no change", "least_change_taken_as_resolved": "0.45 eV"}}}, "warnings": ["Nothing tests how far the two crystals would react in time, or whether this interface could be grown. Other faces, endings or oxygen contents can give very different values."], "caution": "Some of these results are doubtful; see the notes after them.", "substrate": {"formula": "YGe3", "space_group": "Cmcm", "lattice_lengths_A": [3.998, 21.045, 3.886], "face": "(010)", "cells_in_the_ending": 1, "outer_planes_before_relaxing": "Ge₂, Y at 2.3 Å", "on_the_relaxed_bare_face": "each element's outermost atom lies at a depth of 0.0 Å for Ge and 2.8 Å for Y", "bare_work_function_eV": 4.88}, "film": {"formula": "Cu", "space_group": "Fm-3m", "lattice_lengths_A": [3.569, 3.569, 3.569], "face": "(100)", "cells_in_the_ending": 1, "outer_planes_before_relaxing": "Cu, Cu at 1.8 Å", "note": "The lattice lengths are the unstrained crystal's, and the bare levels the strained film's.", "bare_work_function_eV": 4.58}, "fit": "5 cells of Cu(100) on 2 of YGe₃(010), with [031] along [101], in 31.1 Å² and 67 atoms; the film is strained by +0.2% and −2.6% in the plane and +1.6% along its normal", "values": {"work_of_separation_J_per_m2": 2.6, "shortest_distance_across_A": 2.39, "contact_potential_eV": -0.3}, "standard_errors": {}, "definitions": {"work_of_separation_J_per_m2": "The energy to part the interface into two relaxed slabs, with the film still strained.", "shortest_distance_across_A": "The shortest distance between an atom of the substrate and one of the film.", "contact_potential_eV": "The film's work function less the substrate's, on the bare faces that join."}, "search": ["the learned potential PET-MAD, with D3's dispersion, relaxed 30 placings of 3 pairs of endings, and has a work of separation of 3.17 J/m² for this one", "YGe₃ ends, before relaxing and in one cell of its face, in Ge₂, Y at 2.3 Å"], "other_endings": ["in the same DFT with YGe₃ ending in Y, Ge at 1.0 Å, Ge at 2.6 Å, which ranks 0.88 J/m² behind: contact potential +1.84 eV and work of separation 2.26 J/m², with a bare work function of 2.74 eV for YGe₃ and Cu–Y nearest across (its joined cell's furthest atom, of Cu, moved 0.26 Å)", "in the same DFT with YGe₃ ending in Ge₂, Ge₂ at 2.5 Å, which ranks 1.04 J/m² behind: contact potential −0.15 eV and work of separation 2.10 J/m², with a bare work function of 4.73 eV for YGe₃ and Cu–Ge nearest across (its joined cell's furthest atom, of Ge, moved 0.60 Å)"], "bonding": "shortest distance across 2.39 Å (Cu–Ge, the film's atom first); contacts within 1.17 times their covalent radii and 0.7 Å of both atoms' shortest: Cu–Ge 38.6 per nm² at 2.39–2.77 Å", "structure": {"cell_A": [[3.886, 3.998, 0.0], [-3.886, 3.998, 0.0], [0.0, 0.0, 44.8]], "symbols": "Ge Ge Y Ge Ge Y Ge Ge Ge Ge Y Ge Ge Y Ge Ge Ge Ge Y Ge Ge Y Ge Ge Ge Ge Y Ge Ge Y Ge Ge Cu Cu Cu Cu Cu Cu Cu Cu Cu Cu Cu Cu Cu Cu Cu Cu Cu Cu Cu Cu Cu Cu Cu Cu Cu Cu Cu Cu Cu Cu Cu Cu Cu Cu Cu", "substrate_atoms": 32, "positions_from_the_learned_potential_A": [[0.97, 1.99, 6.7], [-0.94, 4.0, 6.72], [-0.97, 5.99, 9.16], [-2.92, 3.99, 10.04], [-0.97, 4.0, 11.65], [0.97, 2.0, 12.61], [-2.91, 4.0, 14.86], [-0.97, 6.0, 14.9], [-2.91, 4.0, 17.32], [-0.97, 6.0, 17.37], [-0.97, 4.0, 19.61], [0.97, 2.0, 20.58], [-0.97, 6.0, 22.16], [0.97, 4.0, 23.08], [0.55, 1.99, 25.41], [-0.96, 4.42, 25.41], [0.97, 5.99, 6.7], [2.94, 4.0, 6.72], [-0.97, 2.0, 9.16], [0.97, 3.99, 10.04], [2.91, 4.0, 11.65], [0.97, 6.0, 12.61], [0.97, 4.0, 14.86], [-0.97, 2.0, 14.9], [0.97, 4.0, 17.32], [-0.97, 2.0, 17.37], [2.91, 4.0, 19.61], [0.97, 6.0, 20.58], [-0.97, 2.0, 22.17], [-2.91, 4.0, 23.14], [1.37, 6.0, 25.37], [2.93, 3.56, 25.41], [-2.88, 4.02, 38.1], [-2.1, 2.42, 36.35], [-2.88, 4.03, 34.55], [-2.1, 2.43, 32.77], [-2.88, 4.02, 30.99], [-2.12, 2.43, 29.19], [-2.88, 4.01, 27.2], [-0.55, 3.22, 38.1], [0.23, 1.62, 36.35], [-0.55, 3.23, 34.55], [0.23, 1.63, 32.77], [-0.55, 3.22, 30.98], [0.24, 1.62, 29.19], [-0.53, 3.2, 27.42], [0.23, 5.62, 38.1], [1.01, 4.02, 36.35], [0.23, 5.63, 34.55], [1.01, 4.03, 32.77], [0.22, 5.63, 30.98], [1.01, 4.03, 29.22], [0.2, 5.59, 27.43], [2.56, 4.82, 38.1], [-0.55, 7.22, 36.35], [2.56, 4.83, 34.55], [-0.55, 7.22, 32.77], [2.56, 4.83, 30.98], [-0.53, 7.25, 29.18], [2.56, 4.88, 27.39], [1.78, 2.42, 38.1], [-1.33, 4.82, 36.35], [1.78, 2.43, 34.55], [-1.33, 4.83, 32.77], [1.79, 2.43, 30.98], [-1.34, 4.81, 29.19], [1.82, 2.45, 27.41]], "relaxed_positions_A": [[0.97, 1.99, 6.7], [-0.94, 4.0, 6.72], [-0.97, 5.99, 9.16], [-2.92, 3.99, 10.04], [-0.97, 4.0, 11.65], [0.97, 2.0, 12.61], [-2.91, 4.0, 14.86], [-0.97, 6.0, 14.9], [-2.91, 4.0, 17.32], [-0.97, 6.0, 17.37], [-0.97, 4.0, 19.61], [0.97, 2.0, 20.58], [-0.97, 6.0, 22.16], [0.97, 4.0, 23.09], [0.61, 1.99, 25.42], [-0.97, 4.39, 25.44], [0.97, 5.99, 6.7], [2.94, 4.0, 6.72], [-0.97, 2.0, 9.16], [0.97, 3.99, 10.04], [2.91, 4.0, 11.65], [0.97, 6.0, 12.61], [0.97, 4.0, 14.86], [-0.97, 2.0, 14.9], [0.97, 4.0, 17.32], [-0.97, 2.0, 17.37], [2.91, 4.0, 19.61], [0.97, 6.0, 20.58], [-0.97, 2.0, 22.16], [-2.91, 4.0, 23.14], [1.33, 6.01, 25.4], [2.93, 3.62, 25.44], [-2.88, 4.02, 38.21], [-2.11, 2.42, 36.46], [-2.88, 4.02, 34.66], [-2.11, 2.43, 32.88], [-2.89, 4.02, 31.07], [-2.13, 2.43, 29.25], [-2.89, 4.02, 27.28], [-0.55, 3.22, 38.21], [0.22, 1.62, 36.46], [-0.55, 3.22, 34.66], [0.22, 1.63, 32.88], [-0.55, 3.22, 31.06], [0.24, 1.62, 29.25], [-0.54, 3.18, 27.47], [0.22, 5.62, 38.21], [1.0, 4.02, 36.46], [0.22, 5.62, 34.66], [1.0, 4.02, 32.88], [0.21, 5.62, 31.06], [1.0, 4.03, 29.28], [0.19, 5.6, 27.47], [2.56, 4.82, 38.21], [-0.55, 7.22, 36.46], [2.56, 4.82, 34.66], [-0.55, 7.22, 32.88], [2.56, 4.83, 31.07], [-0.54, 7.25, 29.24], [2.55, 4.87, 27.45], [1.78, 2.42, 38.21], [-1.33, 4.82, 36.46], [1.78, 2.43, 34.66], [-1.33, 4.82, 32.88], [1.79, 2.43, 31.06], [-1.34, 4.8, 29.25], [1.81, 2.44, 27.46]], "largest_force_eV_per_A": 0.022}, "notes_on_the_results": {"warnings": ["Alone, the slab of YGe₃ has rearranged, moving an atom of Ge by 1.8 Å. Its bare levels are that slab's, and the work is measured against it."]}, "run_times": ["structure search with the learned potential PET-MAD and D3 (67 atoms): 121 s on 16 vCPUs (AMD EPYC).", "r²SCAN+rVV10 relaxation of a slab in our DFT code, 4 runs (32 to 67 atoms): 58 to 303 s each on 16 vCPUs (AMD EPYC, Intel Xeon).", "r²SCAN+rVV10 single point of a slab in our DFT code, 4 runs (32 to 67 atoms): 35 to 436 s each on 16 vCPUs (AMD EPYC, Intel Xeon).", "r²SCAN+rVV10 relaxation of a slab in our DFT code, 3 runs (32 to 67 atoms): 113 to 1,104 s each on 16 vCPUs (AMD EPYC, Intel Xeon).", "r²SCAN+rVV10 single point of a slab in our DFT code, 3 runs (32 to 67 atoms): 124 to 863 s each on 16 vCPUs (AMD EPYC, Intel Xeon)."]}